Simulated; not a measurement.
{"material": "amorphous Ge₂₉Sb₁₉Si₁₃Se₃₉", "nominal_atomic_percent": {"Ge": 29.0, "Sb": 19.0, "Se": 39.0, "Si": 13.0}, "how_its_cells_were_made": "A learned potential (a NEP) cooled 6 melts of about 100 atoms (starting temperature 1200 K) at 0.7 K/ps, under 0.3 GPa, and another, PET-MAD, annealed them. VASP, in r²SCAN+rVV10 without spin, then relaxed each glass's atoms and volume at 0 K. The melts were cooled under a load, which was chosen to bring six trial glasses near their measured densities. So fast a quench leaves more disorder than a real glass has, and the composition may really crystallise or unmix.", "cell": "Number 3 of 6. One cell's values scatter about the glass's.", "atoms_in_the_cell": {"Ge": 28, "Sb": 18, "Se": 38, "Si": 13}, "structure": {"method": "A learned potential's quench, last relaxed in r²SCAN+rVV10 by our DFT code.", "cubic_cell_side_angstrom": 14.197, "positions_angstrom": {"Ge": [[3.22, 3.33, 1.92], [1.81, 0.65, 13.58], [5.48, 14.1, 3.71], [4.14, 11.29, 11.39], [5.11, 13.54, 6.05], [1.83, 5.0, 8.58], [11.53, 12.23, 7.29], [2.4, 12.57, 12.85], [1.79, 14.18, 4.2], [1.69, 6.95, 7.07], [5.8, 12.71, 12.66], [12.88, 4.72, 6.41], [2.77, 0.04, 6.43], [11.96, 0.76, 4.56], [3.62, 1.15, 0.87], [3.54, 2.33, 5.9], [12.76, 13.66, 12.69], [2.19, 5.82, 10.83], [7.85, 2.39, 5.62], [13.45, 2.53, 5.5], [5.61, 2.32, 4.44], [0.46, 12.2, 9.58], [2.31, 12.17, 7.87], [12.88, 13.81, 8.82], [3.42, 13.58, 2.5], [13.73, 13.27, 4.19], [5.82, 7.48, 12.04], [2.46, 4.88, 0.22]], "Sb": [[0.06, 11.55, 12.12], [14.07, 6.46, 11.93], [3.47, 2.88, 8.5], [1.18, 2.51, 11.78], [3.62, 4.02, 12.14], [7.39, 12.99, 2.24], [11.25, 11.63, 1.5], [14.17, 4.25, 13.81], [1.61, 2.66, 4.1], [13.72, 7.12, 5.54], [13.74, 0.76, 0.69], [0.3, 1.54, 7.81], [13.54, 4.05, 8.92], [2.32, 9.24, 8.45], [5.71, 1.14, 13.39], [3.33, 8.17, 11.01], [1.47, 8.61, 13.15], [3.12, 11.39, 1.01]], "Se": [[8.85, 4.28, 2.71], [12.31, 9.46, 0.53], [10.37, 14.0, 5.99], [10.37, 9.42, 11.41], [6.63, 0.87, 7.38], [7.73, 11.39, 7.84], [9.83, 5.08, 10.82], [10.68, 2.94, 13.77], [3.17, 6.2, 5.27], [2.83, 9.92, 4.91], [11.98, 7.98, 7.25], [13.55, 11.65, 5.88], [7.08, 4.44, 6.88], [11.98, 0.7, 10.8], [8.07, 12.53, 11.83], [8.47, 9.52, 0.13], [1.02, 7.67, 2.5], [6.37, 9.96, 4.56], [7.45, 4.72, 13.37], [4.43, 12.68, 9.26], [4.48, 7.73, 2.08], [6.17, 6.0, 10.05], [5.84, 11.47, 0.63], [13.8, 12.48, 1.81], [12.36, 4.25, 2.78], [14.0, 9.9, 8.98], [5.25, 4.07, 2.85], [7.68, 0.91, 0.78], [8.41, 7.78, 6.82], [10.67, 7.41, 3.61], [5.07, 8.09, 7.66], [10.01, 10.44, 5.08], [10.49, 4.59, 6.13], [7.23, 2.48, 10.23], [10.58, 0.92, 2.59], [10.67, 12.93, 13.62], [10.89, 6.53, 0.0], [6.66, 9.48, 10.86]], "Si": [[9.71, 4.93, 13.07], [8.33, 10.27, 12.12], [5.49, 11.66, 7.42], [4.78, 9.74, 6.25], [10.48, 8.71, 13.58], [10.61, 3.09, 1.86], [8.04, 9.92, 6.11], [6.07, 3.02, 8.29], [10.58, 5.17, 3.94], [10.34, 8.24, 5.72], [2.92, 7.9, 3.78], [2.58, 7.19, 0.85], [7.57, 4.58, 11.06]]}}, "density": {"method": "The volume that VASP's r²SCAN+rVV10 gave after the learned potential's quench.", "known_error": "It was about 4% under the measured density in 32 chalcogenide glasses and films.", "g_per_cm3": 4.4}, "thermal_conductivity": {"method": "Calculated by the harmonic theory of Allen and Feldman, in r²SCAN+rVV10 without spin, by our plane-wave PAW DFT code. That relaxed the cell's atoms again at its volume, to 0.003 eV/Å, and found its force constants by perturbation theory, at 300 eV and Γ. They were interpolated to 4×4×4 wavevectors, with the long-ranged forces of the Born charges. A mode's diffusivity sums its couplings to the others by the heat flux, and we gave that sum's delta function a Gaussian's standard deviation of 0.47 meV, which is four spacings of the lower half of the modes. The modes have Bose–Einstein statistics, and the structure is frozen at every temperature. Anharmonicity, the long free paths of sound waves, any electrons' heat and a film's interfaces are left out.", "known_error": "It usually reads low, and it failed its check on changes. For about 35 chalcogenide glasses and films at room temperature, it gave a median of about 0.75 of the measured value, and 0.6 to 1.15 for eight in ten. Most bulk selenides read about 0.7, as did Ge₂Sb₂Te₅, the best-measured film, while one laboratory's films and two Te-rich glasses mostly read high. It followed the changes among bulk Ge–Ga–Se glasses, but among like tellurides it did worse than assuming none. Other temperatures are unchecked, and many such glasses soften or crystallise below 600 K.", "at_300_k_w_per_m_k": 0.15, "along_x_y_and_z_at_300_k_w_per_m_k": [0.133, 0.146, 0.17], "by_temperature_w_per_m_k": {"100 K": 0.134, "150 K": 0.143, "200 K": 0.146, "250 K": 0.148, "300 K": 0.15, "400 K": 0.151, "500 K": 0.151, "600 K": 0.152}}, "dielectric_response": {"method": "Perturbation theory in r²SCAN+rVV10 by our DFT code, on one shifted k-point, with the ions' part from the harmonic modes at Γ. One soft mode can dominate that part in a cell.", "known_error": "These weren't checked against measurements, and defect levels in a quenched cell's gap can inflate them. In 99 chalcogenide cells the electronic constant was a median 6% above that of a method in VASP, and the static one 9%. In this cell, the program warned that the k-points may be too few for this response.", "electronic_dielectric_constant": 10.5, "static_dielectric_constant": 13.7, "mean_born_charges_e": {"Ge": 0.82, "Sb": 0.31, "Se": -1.58, "Si": 2.42}}, "run_times": ["r²SCAN+rVV10 relaxation, perturbation theory with a field and Allen–Feldman sums in our DFT code (97 atoms): 835 s on 16 vCPUs (AMD EPYC)."]}